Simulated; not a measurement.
{"property": "capture of carriers at a defect's level", "host": "rock-salt MgO", "formula": "MgO", "space_group": "Fm-3m", "defect": "S on a site of O", "symbol": "S_O", "level": "(+4/+3)", "series": ["Capture at the levels of S_O in rock-salt MgO", "Capture at the (+4/+3) level of S_O in rock-salt MgO, alone and with a neighbouring defect", "Capture at the (+4/+3) level of defects on a site of O in rock-salt MgO", "Capture at the (+4/+3) level of S on an anion's site, in several hosts"], "method": "Every value is calculated by DFT, and not measured, in our plane-wave PAW DFT code. Each is under its method's name: the screened hybrid HSE06; DD-r²SCAN, which is r²SCAN with a share of 1/ε∞ = 0.333 of unscreened exact exchange; the middle-range hybrid HISS; or plain r²SCAN, whose gap is too narrow. The cell has 160 sites, on r²SCAN's lattice, with one mean-value k-point and smooth cutoffs centred on 510 eV (HSE06 and HISS) and 540 eV (DD-r²SCAN and r²SCAN). Each charge's start came from a search of many sites, shapes and spins in r²SCAN and HSE06. HSE06 relaxed those starts. To find two states that a downhill path joins, one charge's structure is then given the other charge and relaxed. Each method relaxed both states at those spins, and followed each along the line through the minima, with closed shells kept unpolarised. Lower electronic states were searched for at both minima's structures, and not at the other points. The points take a looser SCF tolerance than the default, which moved a test's energy by under 0.2 meV. Where the carrier leaves its orbital on the defect, the difference of the two curves is extended as a straight line. Levels have Kumagai and Oba's correction (Phys. Rev. B 89, 195205), and count from that method's own band edges. The ions beyond the cell are added, as a second vibration that a point charge displaces, to the relaxation energies, Huang–Rhys factors, light, barriers and cross-sections. Cross-sections follow Alkauskas, Yan and Van de Walle (Phys. Rev. B 90, 075202), on each method's anharmonic curves. All take HSE06's electron–phonon coupling with the bands within 26 meV of the edge, uncorrected for the cell's charge, and a point charge's Sommerfeld factor at HSE06's harmonic mean mass. That analysis is by our own code. There is no spin–orbit coupling, dispersion term, vibrational entropy or narrowing of the gap by vibrations.", "lab_check": {"result": "This kind missed most of the marks that were set before it was compared with measurements. Only its levels passed. The figures are HSE06's, mostly for Si, Ge and GaN, and no gate oxide or silicon nitride was checked.", "levels": "Passed in HSE06 and DD-r²SCAN, and missed in the other two. 55 of 57 were found, and missed by 0.13 eV on average (10% of the gap), and by up to 0.67. DD-r²SCAN's missed by 0.13, HISS's by 0.18 and r²SCAN's by 0.28. Differences within a host missed by 0.14 eV, which is 90% of their mean size, though those over 0.2 eV had the right sign in 93% of pairs. The only three in oxides (Ga₂O₃ and ZnO) were all about 0.4 eV too shallow (34 to 71% of their depth). HSE06's gaps of GaN and AlN are 8% too narrow, and the other hybrids' 5 to 16% too wide. Oxides' gaps may be further off.", "relaxation_energies": "Missed. 20 were too large by 0.17 eV on average (53% of the measured mean), as an offset and not a factor, and the other hybrids' were larger still. In GaN about 0.07 eV of that comes from how the measured ones are defined. Changes within a host were good to 28%, and those over 0.1 eV had the right sign in 96% of pairs. Ten phonon energies were 37% too low, largely as they leave out the ions beyond the cell.", "light": "Missed. All 16 energies were too low, by 0.45 eV on average (17%; DD-r²SCAN's missed by 12% and HISS's by 11%) and by up to 1.3 in ZnO, though changes over 0.2 eV within a host all had the right sign. Ten widths in GaN were within 11% on average, but their order was unreliable.", "cross_sections": "Missed badly. 30 of 44 got a value. The 16 that release under three times their relaxation energy were off by a median factor of 10, and by up to 10⁵. The other 14 were off by a median factor of about 6,000, and by up to 10¹⁰ or more, nearly all too low, as were all 7 at attractive centres.", "barriers": "Missed. The cross-sections' own had a value for only 11, which missed by 0.02 eV on average, or as much as their size. Of the 16 classical barriers on the curves, 8 were under 0.1 eV, and the rest were 0.12 to 2.3 eV. So a high barrier or a small cross-section here doesn't show that the real capture is slow."}, "known_error": "A random sample, of 69 levels of 25 defects, was repeated in HSE06 in a cell about twice as large, at one k-point. In gaps over 2 eV the levels moved by 0.3% of the gap on average, the relaxation energies by 1.5% of their mean and the barriers by 5% of theirs. In narrower gaps those were 1.3%, 7% and 27%, the last mostly in a few cases. Cross-sections typically moved under twofold, but at worst by over 10⁵ (in Ge). By the later, fuller set of those repeats, about one in nine distances between the minima, and one in seven Huang–Rhys factors, moved by 10% or more. Searching 26 crossings in all coordinates changed their barriers by about 20% of their mean, and lowered 5 by over 0.1 eV. In a small cell, VASP's HSE06 repeated 172 sums of the two relaxation energies to 0.3% of their mean in the wider gaps, and to 0.5% in the narrower. In one more it ended in another electronic state, and was 55% higher. A barrier that rests on an extended curve is rough. Searching 47 defects again, with three times the random moves, found a state that was over 0.1 eV lower at 5 of their 154 stable charges (3%), all in oxides.", "definitions": "Q is the mass-weighted distance along the straight line from the higher charge's minimum (x = 0) to the lower's (x = 1). A charge's relaxation energy is its energy at the other's structure above its own minimum. Its phonon energy is from the cell's curvature along Q about that minimum, and its Huang–Rhys factor counts the phonons in its relaxation. A barrier on the curves is the least classical energy at which the two states meet, with the carrier at its band's edge. Tunnelling or a crossing off the line can make a real activation energy far lower, and a repulsive centre's field adds to it. Marcus's is (released − λ)²/4λ, for the mean relaxation energy λ, where the two are within twofold. A capture is inverted if it releases more than the final charge's relaxation energy. Light's energies are vertical ones, between the level and that band's edge. They're given where they lie in the gap and both charges keep the carrier on the defect, and don't show that it glows. A width is at half height, for a Gaussian. It takes one vibration along the line for all those in the cell, and so is narrower than they would give wherever soft and stiff ones both take part. A cross-section is for direct capture by many phonons alone, into one final structure, and is the coefficient over √(3kT/m), with the density-of-states mass. It leaves out capture through excited or hydrogen-like states, other vibrations, Auger capture and light, so a real one can be far larger. The carrier is taken to be in its band, though many oxides trap holes by themselves. A host's atom between the sites, with an empty site beside it, has sometimes just swung aside by about 1 Å, with its bonds whole. A small v is a vacancy.", "notes_with_values_in_HSE06_unless_they_name_another_method": ["Some of these results are doubtful; see the notes after them."], "band_gap_eV": {"HSE06": 6.54, "DD-r²SCAN": 8.62, "HISS": 7.81, "r²SCAN": 5.69}, "level_above_valence_band_eV": {"HSE06": 1.19, "DD-r²SCAN": 2.33, "HISS": 1.97, "r²SCAN": -0.26}, "distance_between_the_minima_u½Å": {"HSE06": 7.93, "DD-r²SCAN": 7.61, "HISS": 7.57, "r²SCAN": 9.51}, "longest_move_of_an_atom_Å": {"HSE06": 1.03, "DD-r²SCAN": 0.99, "HISS": 0.98, "r²SCAN": 1.23}, "part_of_each_relaxation_energy_from_ions_beyond_the_cell_eV": 0.42, "states": [{"charge": 4, "net_spin_μB": 0, "structure_in_HSE06": "One Mg lies between the sites, with 4 O at 1.86 to 2.19 Å, 1 S at 2.21 Å and 3 Mg at 2.38 Å. One S lies 0.96 Å from a 6-fold site of Mg, with 2 O at 1.60 Å and 4 Mg at 2.21 to 2.64 Å. A 6-fold site of O is empty, 3.00 Å from the Mg and 1.59 Å from the S. Those two atoms are 2.21 Å apart.", "relaxation_is_a_rough_one_from_an_extended_curve_in": "HSE06 and r²SCAN", "relaxation_energy_eV": {"HSE06": 3.12, "DD-r²SCAN": 3.79, "HISS": 3.83, "r²SCAN": 3.19}, "phonon_energy_meV": {"HSE06": 42, "DD-r²SCAN": 42, "HISS": 42, "r²SCAN": 45}, "Huang_Rhys_factor": {"HSE06": 69.0, "DD-r²SCAN": 86.0, "HISS": 86.0, "r²SCAN": 67.0}}, {"charge": 3, "net_spin_μB": 1, "structure_in_HSE06": "One S lies 0.59 Å from a 6-fold site of O, with 1 O at 1.68 Å and 6 Mg at 2.20 to 2.75 Å. Of the host's other atoms, these have drawn apart: Mg–O from 2.10 to 2.84 Å and Mg–O from 2.10 to 2.85 Å.", "relaxation_energy_eV": {"HSE06": 3.12, "DD-r²SCAN": 3.24, "HISS": 3.23, "r²SCAN": 3.5}, "phonon_energy_meV": {"HSE06": 24, "DD-r²SCAN": 26, "HISS": 26, "r²SCAN": 30}, "Huang_Rhys_factor": {"HSE06": 120.0, "DD-r²SCAN": 110.0, "HISS": 110.0, "r²SCAN": 110.0}}], "electron_capture": {"reaction": "S_O(+4) + e⁻ → S_O(+3)", "centre": "attractive", "energy_released_eV": {"HSE06": 5.35, "DD-r²SCAN": 6.29, "HISS": 5.84, "r²SCAN": 5.95}, "barrier_rests_on_an_extended_curve_in": "HSE06, DD-r²SCAN, HISS and r²SCAN", "Marcus's_barrier_eV": {"HSE06": 0.4, "DD-r²SCAN": 0.55, "HISS": 0.38, "r²SCAN": 0.51}, "emitted_light_eV": {"HSE06": 2.23, "DD-r²SCAN": 3.05, "HISS": 2.61, "r²SCAN": 2.45}, "its_width_at_0_K_eV": {"DD-r²SCAN": 0.65, "HISS": 0.65, "r²SCAN": 0.66}, "no_cross_section": "No usable electron–phonon coupling was obtained."}, "hole_capture": {"reaction": "S_O(+3) + h⁺ → S_O(+4)", "centre": "repulsive", "energy_released_eV": {"HSE06": 1.19, "DD-r²SCAN": 2.33, "HISS": 1.97, "r²SCAN": -0.26}, "Marcus's_barrier_eV": {"HSE06": 0.3, "DD-r²SCAN": 0.1, "HISS": 0.17, "r²SCAN": 0.97}, "absorbed_light_that_frees_the_carrier_eV": {"HSE06": 4.31, "DD-r²SCAN": 5.57, "HISS": 5.2, "r²SCAN": 3.24}, "no_cross_section": "No usable electron–phonon coupling was obtained."}, "agreement_between_methods": {"the_level_lies": {"in the gap's lower half": "HSE06, DD-r²SCAN and HISS", "outside the gap": "r²SCAN"}, "the_lower_barrier_on_the_curves_is": {"the hole's": "HSE06, DD-r²SCAN and HISS", "the electron's": "r²SCAN"}, "the_electron's_capture_is": {"inverted": "HSE06, DD-r²SCAN, HISS and r²SCAN"}, "the_hole's_capture_is": {"not inverted": "HSE06, DD-r²SCAN, HISS and r²SCAN"}, "range_of_λ_among_the_hybrids_as_percent_of_its_mean": 12}, "atoms_in_HSE06": {"orbital_that_takes_the_carrier": "By Löwdin's projections at x = 0.44 and one k-point, which can make like atoms differ, it has 46% on S1 (mostly p), 29% on O1 (mostly p) and 6% on O2 (mostly p), and 1% on the half of the atoms that is furthest from the defect.", "bonds_and_near_distances_that_change_most_Å_from_+4_to_+3": ["Mg2–S1 3.785 → 2.749", "O6–Mg1 2.186 → 3.111", "O1–S1 1.598 → 2.497", "Mg1–O2 2.965 → 2.122", "O1–Mg1 2.972 → 2.284", "Mg4–S1 3.181 → 2.504"], "columns": "atom | place at x = 0, in Å from the defect's middle | move to x = 1, in Å | moments at x = 0 and 1, in μB | Bader charges likewise", "nearest_atoms": ["S1 | 0.02 -0.57 -0.57 | -0.96 0.37 0.14 | 0.00 0.35 | 0.99 -0.14", "Mg1 | 1.40 0.65 0.65 | -0.26 -0.55 -0.41 | 0.00 0.01 | 1.68 1.71", "O3 | 2.93 -0.10 -0.09 | 0.02 0.03 0.01 | 0.00 0.00 | -1.71 -1.73", "O4 | 0.66 2.19 -0.10 | 0.10 -0.12 0.06 | 0.00 0.01 | -1.70 -1.71", "O5 | 0.66 -0.09 2.18 | 0.10 0.04 -0.07 | 0.00 0.00 | -1.70 -1.73", "O6 | 2.67 1.91 1.91 | 0.15 0.10 0.12 | 0.00 0.00 | -1.73 -1.73", "Mg2 | -3.71 -0.08 -0.09 | 0.04 -0.01 -0.03 | 0.00 0.01 | 1.73 1.73", "Mg3 | -1.41 -0.07 2.22 | 0.05 0.01 -0.01 | 0.00 0.00 | 1.73 1.73", "Mg4 | -1.41 2.23 -0.08 | 0.01 -0.01 0.03 | 0.00 0.02 | 1.73 1.73", "Mg5 | -1.59 -0.12 -2.42 | -0.08 0.02 -0.14 | 0.00 0.01 | 1.72 1.72", "Mg6 | -1.59 -2.43 -0.12 | 0.09 -0.03 0.04 | 0.00 0.01 | 1.73 1.72", "Mg7 | 0.59 2.23 2.23 | 0.13 -0.14 -0.14 | 0.00 0.00 | 1.72 1.74", "O7 | -1.38 1.92 -2.12 | -0.04 0.08 -0.05 | 0.00 0.07 | -1.72 -1.67"]}, "curves_in_HSE06": {"columns": "x | Q in u½Å | the cell's energy in eV above its own minimum, of S_O(+4) | of S_O(+3). Brackets mark a point that the curve leaves out, as one charge's electrons are changing their state there or before it, and a dash one that wasn't obtained.", "points": ["-0.38 | -2.98 | 2.613 | –", "-0.29 | -2.27 | 1.420 | (4.676)", "-0.20 | -1.56 | 0.626 | (3.757)", "-0.12 | -0.91 | 0.197 | (3.173)", "0.00 | 0.00 | 0.000 | (2.701)", "0.11 | 0.88 | 0.141 | 2.079", "0.22 | 1.76 | 0.484 | 1.585", "0.33 | 2.64 | 0.927 | 1.197", "0.44 | 3.52 | 1.389 | 0.877", "0.56 | 4.41 | 1.813 | 0.603", "0.67 | 5.29 | 2.160 | 0.369", "0.78 | 6.17 | 2.406 | 0.179", "0.89 | 7.05 | 2.551 | 0.049", "1.00 | 7.93 | (2.630) | 0.000", "1.19 | 9.45 | (2.813) | 0.183", "1.34 | 10.62 | (3.212) | 0.640", "1.48 | 11.74 | (3.994) | 1.456", "1.61 | 12.77 | (5.184) | 2.656"]}, "repeats": {"HSE06_in_78_sites_at_one_k_point": {"note": "A relaxation energy is a rough one, from an extended curve.", "level_above_valence_band_eV": 1.15, "distance_u½Å": 7.84, "relaxation_energies_eV": [3.24, 3.04], "barriers_eV": {"hole": 0.72}}}, "host_crystal": {"primitive_cell_Å": ["2.1019 -2.1019 0.0000", "-2.1019 0.0000 -2.1019", "2.1019 2.1019 0.0000"], "supercell_matrix": [[1, 4, 5], [-1, -2, 3], [3, -2, -1]], "nearest_image_Å": 12.6, "means_over_directions_in_r²SCAN": {"optical_permittivity": 3.01, "static_permittivity": 9.8, "mean_longitudinal_optical_phonon_meV": 89}, "masses_of_one_band_and_valley_in_HSE06": {"electron": {"density_of_states": 0.36, "harmonic_mean": 0.36}, "hole": {"density_of_states": 2.3, "harmonic_mean": 0.86}}}, "notes_on_the_results": {"notes_with_values_in_HSE06_unless_they_name_another_method": ["At the other charge's structure S_O(+4) has a lower electronic state than the one whose values are given: by 0.37 eV in DD-r²SCAN (net spin 2 μB) and 0.25 eV in HISS (net spin 2 μB).", "S_O(+3) is never the lowest charge (a negative U), by at least 0.80 eV: +4 and +2 are equal at 0.39 eV from the valence band's edge.", "In r²SCAN the search's lowest S_O(+3) had a net spin of 3 μB, but that method's values here are at HSE06's spin.", "In HSE06, DD-r²SCAN, HISS and r²SCAN the charge correction of S_O(+4) is large or fits poorly, so the level is less sure.", "In HSE06 the carrier changes its orbital on the defect between the minima. The curves keep to one orbital, so barriers beyond that change are less sure.", "In HSE06, DD-r²SCAN, HISS and r²SCAN an atom moves by over 0.6 Å, so one straight vibration describes the change only roughly.", "In r²SCAN the level lies outside the gap, so one of the two charges would give up its carrier to a band."]}, "run_times": ["HSE06 relaxation and search for lower electronic states in our DFT code, 3 runs (160 atoms): 17 to 30 s each on one H200.", "HSE06 in our DFT code: both charges' relaxations, the points of both curves, and the searches for lower electronic states, 2 runs (78 to 160 atoms): 100 to 217 s each on one H200.", "HSE06 relaxation of the perfect supercell, and band edges in the primitive cell, in our DFT code (160 atoms): 14 s on one H200.", "HSE06 electron–phonon couplings with the band edges in our DFT code (160 atoms): 38 s on one H200.", "DD-r²SCAN in our DFT code: both charges' relaxations, the points of both curves, and the searches for lower electronic states (160 atoms): 347 s on one H200.", "DD-r²SCAN relaxation of the perfect supercell, and band edges in the primitive cell, in our DFT code (160 atoms): 20 s on one H200.", "HISS in our DFT code: both charges' relaxations, the points of both curves, and the searches for lower electronic states (160 atoms): 260 s on one H200.", "HISS relaxation of the perfect supercell, and band edges in the primitive cell, in our DFT code (160 atoms): 35 s on one H200.", "r²SCAN in our DFT code: both charges' relaxations, the points of both curves, and the searches for lower electronic states (160 atoms): 1,015 s on 32 vCPUs (Intel Xeon).", "r²SCAN relaxation of the perfect supercell, and band edges in the primitive cell, in our DFT code (160 atoms): 13 s on 32 vCPUs (AMD EPYC).", "HSE06 relaxation of the perfect supercell, and band edges in the primitive cell, in our DFT code (78 atoms): 12 s on one H100."]}